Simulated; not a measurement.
{"formula": "NaLiCu2I4", "space_group": "I-42m", "property": "refractive index and optical absorption", "method": {"name": "r²SCAN+rVV10 by independent particles, moved to HSE06's gap, without excitons, local fields, phonons or spin–orbit coupling", "program": "dft", "known_error": "In our tests on 54 crystals with direct gaps over 1.2 eV, it missed the refractive index measured below the gap by 3% on average, while Abbe numbers were about a quarter too high, and absorption near the edge was often only half the measured."}, "notes": ["The onsets share the error of HSE06's gap. In our tests on 80 compounds of Cu or Ag, HSE06 missed the measured gap by 0.35 eV on average, and was usually too narrow.", "The remaining notes are on the crystal's structure and ground state.", "r²SCAN binds monovalent Cu in halides too weakly against divalent Cu and the metal, by 0.3 to 0.5 eV for each Cu atom in our tests against measurement. So it makes the real CuCl, CuBr and CuI unstable, and halides with less Cu too stable.", "r²SCAN+rVV10 puts Cu's and Ag's filled d levels too high, so such a compound's gap is typically 1 to 2 eV too narrow, and can close.", "With spin–orbit coupling a gap in r²SCAN+rVV10 is usually too narrow, so it needn't be nearer the real one than the gap without."], "caution": "Some of these results are doubtful; see the notes after them.", "values": {"refractive_index_at_long_wavelengths": 1.98, "electronic_permittivity": 3.9, "refractive_index_at_589_nm": 2.04, "refractive_index_at_589_nm_by_polarisation": {"across c": 2.06, "along c": 2.01}, "birefringence_at_long_wavelengths": 0.037, "birefringence_at_589_nm": 0.048, "abbe_number": 19, "onset_of_direct_absorption_at_1_per_μm_eV": 3.46, "onset_above_band_gap_eV": 0.03, "onset_of_direct_absorption_at_10_per_μm_eV": 4.36, "direct_absorption_at_589_nm_per_μm": 0, "efficiency_of_an_ideal_solar_cell_0.5_μm_thick_by_direct_absorption_percent": 1.4}, "structure": {"cell": {"a": 6.23, "c": 12.933}, "sites": [["Na", "2a", 0, 0, 0], ["Li", "2b", 0, 0, 0.5], ["Cu", "4d", 0, 0.5, 0.25], ["I", "8i", 0.2334, 0.2334, 0.3598]], "relaxed_in": "r²SCAN+rVV10", "starting_structure": "a calculated one from the Alexandria database"}, "ground_state": {"method": "r²SCAN+rVV10", "program": "dft", "energy_above_hull_meV_per_atom": 78, "magnetic_order": "none"}, "notes_on_the_results": {"notes": ["Every transition is moved up by 1.09 eV, which makes the least direct gap 3.43 eV, as in HSE06. That is also its band gap.", "The transition across r²SCAN+rVV10's least direct gap, at Γ, is allowed: its Kane energy 2|p|²/m is 3.53 eV, as a mean over polarisations (3.8 across c and 3.0 along c). That is summed over the 3 transitions within about 0.03 eV of the lowest.", "The polarisations' onsets lie close together: their spread, from where one reaches 1 per μm to where all do, is 0.03 eV.", "Up to 10 eV, the mean ε₂, smoothed by 0.1 eV, has peaks of 2.6 at 4.7 eV, 2.9 at 5.7 eV and 9.1 at 8.0 eV.", "Spin–orbit coupling, which is left out, narrows the least direct gap by 0.22 eV, and may move the onsets by as much."]}, "run_times": {"this_property": ["HSE06 single point with band energies (8 atoms, 75 k-points, bands at 4 k-points): 37 s on 16 vCPUs (Intel Xeon).", "r²SCAN+rVV10 single point with independent-particle optics (8 atoms, 75 k-points, 104 bands, k·p interpolation between the k-points): 68 s on 4 vCPUs (Intel Xeon).", "r²SCAN+rVV10 single point with independent-particle optics (8 atoms, 75 k-points, 1 k-point for the optics, 16 empty bands): 59 s on 4 vCPUs (Intel Xeon).", "Together these used 18 vCPU-minutes."]}}